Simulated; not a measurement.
{"material": "amorphous Sb₄₅Ag₅Se₅₀", "nominal_atomic_percent": {"Ag": 5.0, "Sb": 45.0, "Se": 50.0}, "how_its_cells_were_made": "The learned potential PET-MAD-S 1.6 cooled 6 melts of about 100 atoms (starting temperature 1000 to 1200 K) at 8.2 to 9.3 K/ps, under 1 GPa and with its pressure corrected to DFT's, to 45% of their starting temperature, and then to 300 K in a few ps. VASP, in r²SCAN+rVV10 without spin, then relaxed each glass's atoms and volume at 0 K. The melts were cooled under a load, which was chosen to bring six trial glasses near their measured densities. So fast a quench leaves more disorder than a real glass has, and the composition may really crystallise or unmix.", "cell": "Number 3 of 6. One cell's values scatter about the glass's.", "atoms_in_the_cell": {"Ag": 5, "Sb": 45, "Se": 50}, "structure": {"method": "A learned potential's quench, last relaxed in r²SCAN+rVV10 by our DFT code.", "cubic_cell_side_angstrom": 14.381, "positions_angstrom": {"Ag": [[2.85, 6.0, 2.04], [0.74, 11.57, 4.72], [2.2, 12.62, 2.48], [7.54, 11.6, 4.25], [0.44, 4.82, 8.53]], "Sb": [[9.7, 14.24, 13.47], [0.85, 8.43, 12.14], [9.56, 11.5, 10.66], [4.78, 2.58, 10.79], [2.09, 2.1, 0.57], [8.52, 6.86, 10.33], [4.2, 13.08, 7.14], [13.2, 13.49, 0.05], [3.26, 7.5, 9.0], [3.65, 5.22, 7.05], [3.95, 5.86, 12.63], [13.71, 3.85, 1.67], [12.29, 9.13, 0.14], [10.99, 1.5, 11.57], [8.45, 2.79, 9.24], [9.64, 0.0, 2.95], [11.86, 8.81, 4.87], [1.71, 11.17, 8.76], [7.12, 0.51, 12.36], [11.1, 7.73, 9.25], [0.58, 11.21, 14.14], [2.9, 1.88, 4.49], [10.23, 14.07, 9.39], [1.41, 8.26, 3.16], [9.62, 5.74, 2.66], [3.4, 0.26, 13.09], [6.61, 0.81, 4.13], [0.72, 7.63, 5.91], [13.42, 9.9, 2.71], [10.97, 4.11, 6.36], [11.85, 12.54, 2.38], [6.17, 7.86, 4.05], [13.75, 1.46, 4.63], [8.86, 9.65, 6.99], [5.24, 2.68, 5.95], [3.81, 9.0, 0.39], [9.9, 14.14, 6.11], [0.77, 3.22, 12.18], [11.4, 5.4, 13.11], [5.96, 12.61, 0.92], [7.1, 5.54, 5.44], [14.35, 1.17, 8.85], [8.98, 1.97, 0.92], [9.39, 8.79, 0.27], [5.92, 9.5, 9.75]], "Se": [[12.99, 13.34, 4.63], [6.53, 1.26, 1.0], [10.4, 4.75, 8.83], [5.05, 6.7, 0.53], [10.18, 11.39, 5.56], [4.19, 1.2, 7.81], [13.73, 9.81, 6.44], [2.86, 10.35, 3.63], [5.04, 3.55, 13.2], [9.23, 8.34, 2.85], [6.24, 4.22, 9.37], [3.42, 9.11, 12.11], [3.09, 9.46, 7.25], [6.13, 9.95, 0.87], [7.23, 4.71, 2.95], [0.12, 10.94, 11.62], [1.4, 4.4, 6.16], [12.64, 6.14, 0.96], [3.77, 12.45, 9.71], [3.56, 3.28, 2.38], [9.01, 3.21, 11.8], [2.71, 4.02, 10.23], [13.43, 3.34, 10.14], [1.11, 0.52, 11.9], [6.45, 12.39, 12.76], [7.45, 0.11, 9.81], [9.58, 6.29, 5.47], [12.98, 13.63, 9.84], [6.93, 7.49, 8.34], [11.87, 2.65, 3.25], [7.46, 8.85, 11.72], [1.66, 5.8, 13.83], [8.93, 2.53, 6.06], [1.59, 13.01, 6.86], [6.43, 9.83, 5.77], [0.74, 7.43, 9.6], [11.95, 7.69, 11.79], [4.23, 13.97, 3.96], [7.73, 11.36, 8.66], [13.04, 6.43, 4.79], [8.38, 12.25, 1.95], [3.94, 6.55, 4.72], [11.36, 10.37, 9.22], [11.3, 11.47, 13.78], [9.03, 6.2, 14.18], [2.93, 12.36, 14.26], [12.5, 1.59, 6.99], [0.73, 0.4, 1.97], [7.33, 13.63, 6.12], [12.84, 2.72, 13.92]]}}, "density": {"method": "The volume that VASP's r²SCAN+rVV10 gave after the learned potential's quench.", "known_error": "It was about 4% under the measured density in 32 chalcogenide glasses and films.", "g_per_cm3": 5.56}, "thermal_conductivity": {"method": "Calculated by the harmonic theory of Allen and Feldman, in r²SCAN+rVV10 without spin, by our plane-wave PAW DFT code. That relaxed the cell's atoms again at its volume, to 0.003 eV/Å, and found its force constants by perturbation theory, at 420 eV and Γ. They were interpolated to 4×4×4 wavevectors, with the long-ranged forces of the Born charges. A mode's diffusivity sums its couplings to the others by the heat flux, and we gave that sum's delta function a Gaussian's standard deviation of 0.32 meV, which is four spacings of the lower half of the modes. The modes have Bose–Einstein statistics, and the structure is frozen at every temperature. Anharmonicity, the long free paths of sound waves, any electrons' heat and a film's interfaces are left out.", "known_error": "It usually reads low, and it failed its check on changes. For about 35 chalcogenide glasses and films at room temperature, it gave a median of about 0.75 of the measured value, and 0.6 to 1.15 for eight in ten. Most bulk selenides read about 0.7, as did Ge₂Sb₂Te₅, the best-measured film, while one laboratory's films and two Te-rich glasses mostly read high. It followed the changes among bulk Ge–Ga–Se glasses, but among like tellurides it did worse than assuming none. Other temperatures are unchecked, and many such glasses soften or crystallise below 600 K.", "cautions": ["Some of these results are doubtful; see the notes after them."], "at_300_k_w_per_m_k": 0.171, "along_x_y_and_z_at_300_k_w_per_m_k": [0.156, 0.193, 0.163], "by_temperature_w_per_m_k": {"100 K": 0.155, "150 K": 0.164, "200 K": 0.168, "250 K": 0.17, "300 K": 0.171, "400 K": 0.172, "500 K": 0.172, "600 K": 0.172}, "notes_on_the_results": {"cautions": ["In this cell, some interpolated modes away from Γ are imaginary, and are left out."]}}, "dielectric_response": {"method": "Perturbation theory in r²SCAN+rVV10 by our DFT code, on one shifted k-point, with the ions' part from the harmonic modes at Γ. One soft mode can dominate that part in a cell.", "known_error": "These weren't checked against measurements, and defect levels in a quenched cell's gap can inflate them. In 99 chalcogenide cells the electronic constant was a median 6% above that of a method in VASP, and the static one 9%. In this cell, the program warned that the k-points may be too few for this response.", "electronic_dielectric_constant": 16.8, "static_dielectric_constant": 37.1, "mean_born_charges_e": {"Ag": 1.09, "Sb": 2.35, "Se": -2.23}}, "run_times": ["r²SCAN+rVV10 relaxation, perturbation theory with a field and Allen–Feldman sums in our DFT code (100 atoms): 4,164 s on 16 vCPUs (AMD EPYC)."]}